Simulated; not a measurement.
{"formula": "C2H3KS3", "space_group": "P2_1/c", "property": "band gap", "method": {"name": "HSE06, without phonons or spin–orbit coupling, but for the values that name the coupling", "program": "dft", "known_error": "In our tests on 150 semiconductors to which it gave 1 to 4 eV, HSE06 missed the measured gap by 0.3 eV on average, and was up to about 1 eV too narrow in ionic ones."}, "notes": ["HSE06's band edges were sought on its k-mesh, at points where the ground state's bands lie at or near their edges, and where its own levels pointed to a narrower gap. So a place that symmetry doesn't fix is usually taken from those bands, and is only rough.", "Coordinates of k are in the reciprocal axes of the conventional cell."], "values": {"band_gap_eV": 3.28, "gap_type": "indirect", "valence_top_at": "near k = (0.38, 0, −0.16)", "conduction_bottom_at": "near k = (0, 0.4, 0)", "least_direct_gap_eV": 3.33, "least_direct_gap_at": "near k = (0.4, 0.4, 0)", "band_gap_with_spin_orbit_eV": 3.27}, "structure": {"cell": {"a": 7.552, "b": 6.519, "c": 12.718, "beta": 91.39}, "sites": [["K", "4e", 0.0022, 0.1793, 0.1181], ["C", "4e", 0.2067, 0.1964, 0.3835], ["C", "4e", 0.4541, 0.5388, 0.1656], ["H", "4e", 0.3879, 0.0315, 0.7319], ["H", "4e", 0.4165, 0.0383, 0.5923], ["H", "4e", 0.4216, 0.7014, 0.1603], ["S", "4e", 0.0189, 0.679, 0.1285], ["S", "4e", 0.3122, 0.0096, 0.3078], ["S", "4e", 0.3205, 0.1297, 0.9548]], "relaxed_in": "r²SCAN+rVV10", "starting_structure": "a measured one from the Crystallography Open Database"}, "ground_state": {"method": "r²SCAN+rVV10", "program": "dft", "energy_above_hull_meV_per_atom": 99, "band_gap_eV": 2.47, "magnetic_order": "none"}, "notes_on_the_results": {"notes": ["The gap with spin–orbit coupling is HSE06's, less the 0.01 eV that the coupling takes from the gap in r²SCAN on this structure."]}, "run_times": {"this_property": ["HSE06 single point with band energies (36 atoms, 18 k-points, bands at 9 k-points): 42 s on 32 vCPUs (AMD EPYC).", "r²SCAN single point (36 atoms, 18 k-points): 18 s on 4 vCPUs (AMD EPYC).", "r²SCAN single point (36 atoms, 64 k-points): 14 s on 16 vCPUs (AMD EPYC).", "r²SCAN single point with band energies, 2 runs (36 atoms, 18 k-points): 16 s (bands at 34 k-points) and 21 s (bands at 57 k-points) on 16 vCPUs (AMD EPYC).", "r²SCAN+SOC single point with band energies (36 atoms, 18 k-points, with a search for the band edges over many further k-points): 37 s on 16 vCPUs (AMD EPYC).", "Together these used 47 vCPU-minutes.", "Of these, the runs added for a study of the band edges with spin–orbit coupling (methods run: r²SCAN, r²SCAN+SOC) used 25 vCPU-minutes.", "A calculation may also rest on runs that weren't added for it."]}}